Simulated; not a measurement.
{"formula": "LaCu2Si2", "space_group": "I4/mmm", "property": "optical response and colour of a metal", "method": {"name": "r²SCAN", "program": "dft", "known_error": "In our tests on 21 metals, its reflectance near 633 nm missed the measured one by 4 percentage points in the median, but by 19 to 28 in copper, TiN and AuAl₂, and in an earlier test by 38 in VN."}, "notes": ["The spectrum is that of independent particles, without local fields or spin–orbit coupling. The free electrons' damping isn't calculated, but taken as 0.1 eV. The transitions between bands are smeared by 0.1 eV, and their lifetimes, which would smooth peaks and dips, are left out.", "A reflectance is a flat surface's at normal incidence, and the colour is that of its mirror reflection in daylight. They and ε are means over polarisations. The film is free-standing and has that mean ε, and the sunlight is AM1.5G. The sphere is far smaller than the wavelength, and a value for a range is a mean over photon energy. The dip is the lowest clear local minimum from 390 to 750 nm, and its place is only rough.", "r²SCAN puts the filled d bands of Cu too high, so any transitions from them begin too low, in a true metal by some tenths of an eV. r²SCAN misplaces the f levels of La, so the transitions from or to them are unreliable.", "The lowest plasmon is taken as the first energy at which ε₁ rises through zero with an ε₂ under 2, or under 5 if that zero is sharp. The strongest peak of energy loss can lie far higher. Over 8 eV ε₁ often grazes zero, so the plasmon can be many eV wide, and another zero could have counted. Its energy hasn't been tested against measurement."], "caution": "The crystal's structure or ground state is in some doubt; see the notes after the results.", "values": {"unscreened_plasma_energy_of_free_electrons_eV": 5.02, "polarisation_of_plasmon_and_onset": "none, as they are those of the mean ε", "lowest_plasmon_eV": 14.9, "interband_onset_eV": null, "reflectance_percent": {"450 nm": 47, "550 nm": 47, "633 nm": 49, "650 nm": 49}, "permittivity_at_633_nm": {"ε1": 2.1, "ε2": 17}, "dip_in_reflectance": {"wavelength_nm": 570, "reflectance_percent": 45}, "interband_ε2": {"0.5 eV": 13, "0.75 eV": 18, "1 eV": 15, "1.25 eV": 19, "1.5 eV": 19, "2 eV": 16, "3 eV": 13, "5 eV": 8.3}, "colour_CIELAB": {"L*": 74, "a*": -1, "b*": 0, "C*": 1}, "sunlight_absorbed_by_an_opaque_piece_percent": 47, "daylight_through_a_10_nm_film_percent": 27, "width_of_hyperbolic_range_eV": 0.0, "absorption_of_a_small_sphere_in_water_um2_per_um3": {"400 to 700 nm": 15, "700 to 1350 nm": 6.9}, "mean_interband_ε2_from_800_to_2500_nm": 17}, "structure": {"cell": {"a": 4.153, "c": 9.874}, "sites": [["La", "2a", 0, 0, 0], ["Cu", "4d", 0, 0.5, 0.25], ["Si", "4e", 0, 0, 0.3765]], "relaxed_in": "r²SCAN", "starting_structure": "a calculated one from the Materials Project"}, "ground_state": {"method": "r²SCAN", "program": "dft", "energy_above_hull_meV_per_atom": 0, "magnetic_order": "none"}, "notes_on_the_results": {"notes": ["The free electrons' plasma energy is 5.02 eV (5.0 across c and 5.1 along c). The mean ε₁ first rises through zero at 1.07 eV, but with an ε₂ of 18 that is too damped to count as a plasmon. The lowest zero that is sharp, or has little loss, is the plasmon at 14.90 eV.", "Up to 8 eV, the mean ε₂ of the transitions between bands has local peaks of 20 at 1.4 eV and 9.6 at 5.4 eV. It is already over 1 at 0.3 eV, the lowest energy that is looked at, so no onset is given. A clear window, in which it stays under 1 just above the plasmon, is looked for only where the plasmon lies under 5 eV.", "At 633 nm, depending on the polarisation, it reflects 47% across c and 52% along c, a contrast of 6 points by the unrounded values.", "The absorption of a small sphere of it in water has no strong, clear peak between 0.5 and 5 eV, but rises to 47 μm² per μm³ by 5 eV. The sphere's plasmon needs ε₁ near −3.5 and a small ε₂.", "From 2.44 eV to 3.50 eV, ε₁ is negative for one polarisation and positive for another, and that is the widest of several such stretches. But to count as hyperbolic it has to be larger in size than ε₂ in both, and no such range is 0.05 eV wide. Within that stretch it comes nearest at 3.04 eV, where ε is 3.6 + 14i across c and −1.5 + 13i along c.", "The remaining notes are on the crystal's structure and ground state.", "Learned potentials relaxed some other structures of this formula and put them higher, and DFT didn't calculate them, so one may still be lower."]}, "run_times": {"this_property": ["r²SCAN single point with independent-particle optics (5 atoms, 864 k-points, 38 empty bands): 6.1 min on 4 vCPUs (AMD EPYC)."]}}